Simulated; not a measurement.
{"material": "Fm-3m AcH₂(110) on R32 Ni₃Se₂(01-12)", "family": "joints between two conductors", "design": {"substrate": "Ni3Se2", "film": "AcH2", "fit": 1}, "method": "One abrupt interface between two stoichiometric slabs in vacuum, at 0 K, with the film strained to the substrate. Indices are on the axes of each space group's standard setting. Each crystal was relaxed beforehand in r²SCAN+rVV10 in VASP. The learned potential PET-MAD ranked its faces and endings, and with D3 chose the arrangement, and but for magnetic metals and some other magnets set the film's thinning and inner displacements and each slab's far face, which DFT holds as they are. r²SCAN+rVV10 in our DFT code (PAW, 480 eV, dipole correction) relaxed up to 6 Å on each side of the interface, and the same atoms of each slab alone, for up to three pairs of endings. The values are those of the pair with the highest work of separation less the cost of its two cuts, which is the potential's less what the bare slabs gain in DFT.", "check_against_measurements": {"summary": "The works were compared with published values for 30 pairs. The 6 pairs of solid elements, whose values rest on estimated surface energies, were 0.27 J/m² off (root mean square), but the 24 of a metal on a carbide, nitride or boride, mostly measured as liquid drops and then raised by 28% (the median by which the solid metals' calculated surface energies exceed their liquids' measured surface tensions), were 1.3 J/m² too high on average, and their differences hardly beat predicting none (1.15 against 1.26 J/m²). The work functions of 41 faces, nearly all of elements, were 0.31 eV off, and 0.11 eV too low on average. Works between other compounds, and the distance, are unchecked. About a fifth of the library was added after this comparison: most of its magnets, ordered alloys and semimetals, every crystal of over 24 atoms, and those with Pr, Nd or a noble gas.", "properties": {"work of separation": {"bar": "missed, with an error in a change of 1.18 J/m², against a bar of 0.45 and 1.44 for predicting no change", "least_change_taken_as_resolved": "1.45 J/m²"}, "contact potential": {"bar": "missed, with an error in a change of 0.41 eV, against a bar of 0.30 and 0.82 for predicting no change", "least_change_taken_as_resolved": "0.45 eV"}}}, "warnings": ["Nothing tests how far the two crystals would react in time, or whether this interface could be grown. Other faces, endings or oxygen contents can give very different values."], "caution": "Some of these results are doubtful; see the notes after them.", "substrate": {"formula": "Ni3Se2", "space_group": "R32", "lattice_lengths_A": [5.96, 5.96, 7.173], "face": "(01-12)", "cells_in_the_ending": 1, "outer_planes_before_relaxing": "Se, Ni at 0.8 Å, Ni at 1.5 Å, Ni at 2.3 Å (the cut goes through a plane of Se₂, and leaves it partly filled, with Se)", "on_the_relaxed_bare_face": "each element's outermost atom lies at a depth of 0.0 Å for Se and 0.8 Å for Ni", "bare_work_function_eV": 4.9}, "film": {"formula": "AcH2", "space_group": "Fm-3m", "lattice_lengths_A": [5.901, 5.901, 5.901], "face": "(110)", "cells_in_the_ending": 1, "outer_planes_before_relaxing": "AcH₂, AcH₂ at 2.1 Å", "on_the_relaxed_bare_face": "each element's outermost atom lies at a depth of 0.0 Å for H and 0.1 Å for Ac", "note": "The lattice lengths are the unstrained crystal's, and the bare levels the strained film's.", "bare_work_function_eV": 1.78}, "fit": "1 cell of AcH₂(110) on 1 of Ni₃Se₂(01-12), with [1-10] along [01-1-1], in 25.0 Å² and 38 atoms; the film is strained by +1.0% and +0.4% in the plane and −0.3% along its normal", "values": {"work_of_separation_J_per_m2": 2.53, "shortest_distance_across_A": 1.56, "contact_potential_eV": -3.12}, "standard_errors": {}, "definitions": {"work_of_separation_J_per_m2": "The energy to part the interface into two relaxed slabs, with the film still strained.", "shortest_distance_across_A": "The shortest distance between an atom of the substrate and one of the film.", "contact_potential_eV": "The film's work function less the substrate's, on the bare faces that join."}, "search": ["the learned potential PET-MAD, with D3's dispersion, relaxed 32 placings, and has a work of separation of 2.86 J/m² for this one", "Ni₃Se₂ ends, before relaxing and in one cell of its face, in Se, Ni at 0.8 Å, Ni at 1.5 Å, Ni at 2.3 Å (the cut goes through a plane of Se₂, and leaves it partly filled, with Se)", "AcH₂ ends, before relaxing and in one cell of its face, in AcH₂, AcH₂ at 2.1 Å"], "other_endings": [], "bonding": "shortest distance across 1.56 Å (H–Ni, the film's atom first); contacts within 1.17 times their covalent radii and 0.7 Å of both atoms' shortest: H–Ni 4.0 per nm² at 1.56 Å, Ac–Se 20.0 per nm² at 2.95–3.39 Å, Ac–Ni 8.0 per nm² at 3.09–3.25 Å", "structure": {"cell_A": [[4.19, 0.0, 0.0], [0.0, 5.96, 0.0], [0.0, 0.0, 35.84]], "symbols": "Se Ni Ni Ni Se Se Ni Ni Ni Se Se Ni Ni Ni Se Se Ni Ni Ni Se Ac H H Ac H H Ac H H Ac H H Ac H H Ac H H", "substrate_atoms": 20, "positions_from_the_learned_potential_A": [[0.77, 2.92, 6.69], [2.86, 3.39, 7.51], [4.18, 1.53, 8.36], [0.85, 3.78, 8.91], [1.01, 5.95, 9.6], [2.95, 2.99, 9.76], [3.07, 0.75, 10.42], [4.09, 4.49, 11.14], [0.96, 0.74, 11.87], [1.01, 2.98, 12.57], [3.03, 0.0, 12.67], [3.09, 3.72, 13.37], [4.13, 1.51, 14.09], [1.0, 3.73, 14.82], [1.05, 0.03, 15.5], [3.05, 2.96, 15.64], [3.1, 0.75, 16.34], [4.19, 4.44, 16.92], [0.94, 0.57, 17.84], [2.96, 5.53, 18.5], [0.85, 5.7, 29.11], [2.94, 4.34, 29.15], [2.94, 1.1, 29.14], [2.94, 2.72, 27.19], [0.85, 1.23, 27.19], [0.84, 4.21, 27.19], [0.85, 5.7, 25.1], [2.94, 4.22, 25.13], [2.94, 1.21, 25.13], [2.95, 2.72, 23.09], [0.84, 1.22, 23.04], [0.84, 4.19, 23.1], [0.83, 5.61, 20.97], [2.92, 4.28, 21.17], [2.93, 1.15, 21.12], [2.9, 2.63, 18.98], [0.83, 1.45, 19.11], [0.8, 3.03, 20.77]], "relaxed_positions_A": [[0.77, 2.92, 6.69], [2.86, 3.39, 7.51], [4.18, 1.53, 8.36], [0.85, 3.78, 8.91], [1.01, 5.95, 9.6], [2.95, 2.99, 9.76], [3.07, 0.75, 10.42], [4.09, 4.49, 11.14], [0.96, 0.74, 11.87], [1.01, 2.98, 12.57], [3.03, 0.0, 12.67], [3.1, 3.72, 13.38], [4.13, 1.53, 14.1], [0.99, 3.74, 14.81], [1.05, 0.05, 15.48], [3.02, 2.95, 15.65], [3.1, 0.75, 16.33], [4.14, 4.45, 16.88], [0.96, 0.51, 17.81], [2.97, 5.48, 18.54], [0.86, 5.67, 29.2], [2.96, 4.31, 29.24], [2.95, 1.06, 29.24], [2.96, 2.69, 27.28], [0.86, 1.2, 27.28], [0.85, 4.17, 27.28], [0.86, 5.66, 25.19], [2.96, 4.19, 25.23], [2.95, 1.18, 25.23], [2.96, 2.69, 23.17], [0.86, 1.17, 23.09], [0.86, 4.18, 23.16], [0.85, 5.58, 21.02], [2.95, 4.26, 21.27], [2.96, 1.15, 21.17], [2.93, 2.57, 19.02], [0.85, 1.44, 19.07], [0.85, 3.05, 20.72]], "largest_force_eV_per_A": 0.072}, "notes_on_the_results": {"warnings": ["The joined cell has rearranged, moving an atom of H in AcH₂ by 2.0 Å, and another search could end elsewhere."]}, "run_times": ["structure search with the learned potential PET-MAD and D3 (38 atoms): 130 s on 16 vCPUs (AMD EPYC).", "r²SCAN+rVV10 relaxation of a slab in our DFT code, 2 runs (18 to 38 atoms): 71 to 1,010 s each on 16 vCPUs (Intel Xeon).", "r²SCAN+rVV10 single point of a slab in our DFT code, 2 runs (18 to 38 atoms): 25 to 381 s each on 16 vCPUs (Intel Xeon).", "r²SCAN+rVV10 relaxation of a slab in our DFT code (20 atoms): 56 s on 16 vCPUs (Intel Xeon).", "r²SCAN+rVV10 single point of a slab in our DFT code (20 atoms): 54 s on 16 vCPUs (Intel Xeon)."]}